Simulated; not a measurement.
{"material": "amorphous Ge₃₂Se₃₅Te₃₃", "nominal_atomic_percent": {"Ge": 32.0, "Se": 35.0, "Te": 33.0}, "how_its_cells_were_made": "A learned potential (a NEP) cooled 6 melts of about 100 atoms (starting temperature 1200 K) at 0.7 K/ps, under 0.3 GPa, and another, PET-MAD, annealed them. VASP, in r²SCAN+rVV10 without spin, then relaxed each glass's atoms and volume at 0 K. The melts were cooled under a load, which was chosen to bring six trial glasses near their measured densities. So fast a quench leaves more disorder than a real glass has, and the composition may really crystallise or unmix.", "cells": 6, "density": {"method": "The volume that VASP's r²SCAN+rVV10 gave after the learned potential's quench.", "known_error": "It was about 4% under the measured density in 32 chalcogenide glasses and films.", "g_per_cm3": 4.77}, "thermal_conductivity": {"method": "Calculated by the harmonic theory of Allen and Feldman, in r²SCAN+rVV10 without spin, by our plane-wave PAW DFT code. That relaxed each cell's atoms again at its volume, to 0.003 eV/Å, and found its force constants by perturbation theory, at 300 eV and Γ. They were interpolated to 4×4×4 wavevectors, with the long-ranged forces of the Born charges. Those forces are left out in cell 2, where the filled and empty levels at that k-point, which may be a defect's, lie within 0.5 eV, and the levels there are smeared by 0.05 eV. A mode's diffusivity sums its couplings to the others by the heat flux, and we gave that sum's delta function a Gaussian's standard deviation of 0.34 to 0.35 meV, which is four spacings of the lower half of the modes. The modes have Bose–Einstein statistics, and the structure is frozen at every temperature. Anharmonicity, the long free paths of sound waves, any electrons' heat and a film's interfaces are left out.", "known_error": "It usually reads low, and it failed its check on changes. For about 35 chalcogenide glasses and films at room temperature, it gave a median of about 0.75 of the measured value, and 0.6 to 1.15 for eight in ten. Most bulk selenides read about 0.7, as did Ge₂Sb₂Te₅, the best-measured film, while one laboratory's films and two Te-rich glasses mostly read high. It followed the changes among bulk Ge–Ga–Se glasses, but among like tellurides it did worse than assuming none. Other temperatures are unchecked, and many such glasses soften or crystallise below 600 K.", "numerical_tests": "In tests on about ten chalcogenide cells, another k-point moved the value at 300 K by up to 4%, and the recommended 500 eV by about 1% at most. Leaving out the Born charges' forces lowered it by 2 to 6%. VASP's force constants, with our own sum, gave 7% more in one cell. Twice the atoms moved GeSe₂'s by −1 ± 3%.", "at_300_k_w_per_m_k": 0.132, "its_standard_error_over_the_cells": 0.003, "by_cell_at_300_k_w_per_m_k": {"1": 0.125, "2": 0.137, "3": 0.124, "4": 0.141, "5": 0.133, "6": 0.135}, "thermal_diffusivity_at_300_k_mm2_per_s": 0.108, "by_temperature_w_per_m_k": {"100 K": 0.122, "150 K": 0.128, "200 K": 0.13, "250 K": 0.132, "300 K": 0.132, "400 K": 0.133, "500 K": 0.133, "600 K": 0.134}}, "minimum_thermal_conductivity": {"method": "Cahill and Pohl's formula, for comparison, with the speeds of sound from Voigt's averages of VASP's r²SCAN+rVV10 elastic constants. For those a learned potential proposed how the ions follow a strain.", "known_error": "It reads high. For about 35 chalcogenides, the value at 300 K was a median 1.3 times the measured one, and 1.1 to 2.1 for eight in ten. Such cells' Young's moduli average about 14% under the measured ones, so the speeds are probably a little low.", "longitudinal_and_transverse_speeds_km_per_s": [2.24, 1.24], "at_300_k_w_per_m_k": 0.26, "at_high_temperature_w_per_m_k": 0.26}, "thermodynamics": {"method": "Our harmonic sums over the same r²SCAN+rVV10 modes of our DFT code, at constant volume.", "known_error": "They weren't checked against measurements. They leave out anharmonicity, expansion, the glass transition and the configurational entropy.", "heat_capacity_j_per_g_k": {"100 K": 0.195, "150 K": 0.227, "200 K": 0.243, "250 K": 0.251, "300 K": 0.256, "400 K": 0.261, "500 K": 0.264, "600 K": 0.265}, "vibrational_entropy_at_300_k_j_per_k_and_mole_of_atoms": 43.4, "zero_point_energy_mev_per_atom": 24.6}, "vibrations": {"method": "Our sums over the same harmonic r²SCAN+rVV10 modes and Allen–Feldman diffusivities of our DFT code, with the cells pooled. A participation ratio is 1 where all atoms share a mode's energy equally.", "known_error": "They weren't checked against measurements. In four cells of various glasses, VASP's wavenumbers agreed within about 5 cm⁻¹ (root mean square). So small a cell describes the lowest band poorly, and overstates a localised mode's participation ratio.", "columns": ["per cent of the modes", "their mean diffusivity in mm²/s", "per cent of the conductivity at 300 K", "their mean participation ratio at Γ", "per cent of the infrared intensity at Γ, by the Born charges of cells 1, 3, 4, 5 and 6"], "by_wavenumber_per_cm": {"0 to 20": [3.0, 0.435, 12.5, 0.35, 0.2], "20 to 40": [9.7, 0.273, 25.6, 0.42, 1.4], "40 to 60": [12.3, 0.195, 23.1, 0.43, 2.6], "60 to 80": [12.8, 0.143, 17.5, 0.45, 3.9], "80 to 100": [10.6, 0.099, 10.0, 0.42, 4.1], "100 to 120": [6.3, 0.056, 3.4, 0.3, 3.6], "120 to 140": [4.5, 0.032, 1.3, 0.18, 4.0], "140 to 160": [4.1, 0.019, 0.7, 0.11, 5.5], "160 to 180": [5.7, 0.017, 0.9, 0.12, 5.6], "180 to 200": [4.4, 0.014, 0.6, 0.1, 6.7], "200 to 220": [4.9, 0.016, 0.7, 0.08, 10.5], "220 to 240": [5.4, 0.02, 0.9, 0.1, 13.8], "240 to 260": [5.5, 0.029, 1.4, 0.14, 18.1], "260 to 280": [4.5, 0.02, 0.7, 0.11, 9.0], "280 to 300": [4.8, 0.015, 0.6, 0.1, 8.2], "300 to 320": [1.6, 0.008, 0.1, 0.06, 2.7]}}, "dielectric_response": {"method": "Perturbation theory in r²SCAN+rVV10 by our DFT code, on one shifted k-point, with the ions' part from the harmonic modes at Γ. One soft mode can dominate that part in a cell, so these are medians over cells 1, 3, 4, 5 and 6.", "known_error": "These weren't checked against measurements, and defect levels in a quenched cell's gap can inflate them. In 99 chalcogenide cells the electronic constant was a median 6% above that of a method in VASP, and the static one 9%. In cells 1, 3, 4, 5 and 6, the program warned that the k-points may be too few for this response.", "electronic_dielectric_constant": 9.99, "static_dielectric_constant": 15.7, "mean_born_charges_e": {"Ge": 2.26, "Se": -1.51, "Te": -0.59}}, "run_times": ["r²SCAN+rVV10 relaxation, perturbation theory with a field and Allen–Feldman sums in our DFT code, 5 runs (100 atoms): 825 to 3,058 s each on 16 vCPUs (AMD EPYC).", "r²SCAN+rVV10 relaxation, perturbation theory and Allen–Feldman sums in our DFT code (100 atoms): 1,039 s on 16 vCPUs (AMD EPYC)."]}